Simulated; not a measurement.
{"formula": "CaB4O7", "space_group": "Pmn2_1", "property": "orbital make-up of the electronic states", "method": {"name": "r²SCAN, with Löwdin's projections of the states", "program": "our DFT code", "known_error": "In our tests on 61 crystals, our DFT code and VASP agreed within 0.05 eV on a centre and 1 point on a share nine times in ten, but another choice of orbitals often changes a share by 10 to 60% of itself, and typically moves a centre by 0.1 eV, or by 0.3 for an early metal's d and 0.7 for a metal's p."}, "notes": ["Our DFT code projects the states on free atoms' orbitals, made orthogonal by Löwdin's method, and our own script averages over energy, so counts and shares are approximate.", "A shell's centre is the mean energy of the middle 80% of its filled states, over all its element's atoms, and its marks are the means around their 10% and 90% points. Its count includes its share of the bonds, so a formally empty shell has one too.", "What a shell has below the lowest energy that is counted, as in the 2s bands of N, O and F, is left out, so its count can be short.", "Energies are from the valence-band top, and states are counted down to −12 eV. A shell may have gaps between its marks, so its centre is a mean and needn't be a level. Weight in a distant band can pull a mark far out, and the centre too.", "The shares of the highest filled and the lowest empty state are means over any states that are degenerate with them. Those within 0.3 eV can differ, since a flatter band nearby can outweigh that state.", "The rest of the states lies in shells that aren't named, such as most elements' outer s, or in no orbital, as between the atoms. Most metals' empty p shells aren't projected on, so their neighbours' counts and shares take in part of that weight.", "The empty d shell of Ca is projected on for the shares, and not for the counts.", "The d shell of Ca is wide enough to take in part of the neighbours' states, so its weight in the filled states can be too high.", "The remaining notes are on the crystal's structure and ground state.", "A real form can lie above another if it is made at high pressure or temperature. DFT can also misrank two forms, as r²SCAN puts rutile above anatase, and hcp Co above bcc.", "The gap in r²SCAN is typically 20 to 30% too narrow, by our tests."], "caution": "The crystal's structure or ground state is in some doubt; see the notes after the results.", "values": {"filled_shells": {"B 2p": {"electrons_per_atom": 1.1, "centre_eV": -5.91, "lower_mark_eV": -8.2, "upper_mark_eV": -2.8}, "O 2p": {"electrons_per_atom": 4.9, "centre_eV": -3.45, "lower_mark_eV": -8.0, "upper_mark_eV": -0.7}}, "shares_within_0.3_eV_of_the_valence_band_top_percent": {"O 2p": 96, "B 2p": 1, "Ca 3d": 1, "the rest": 2}, "shares_within_0.3_eV_of_the_conduction_band_bottom_percent": {"Ca 3d": 90, "O 2p": 3, "B 2p": 2, "the rest": 5}, "shares_of_the_highest_filled_state_percent": {"O 2p": 97, "Ca 3d": 1, "the rest": 2}, "shares_of_the_lowest_empty_state_percent": {"Ca 3d": 88, "B 2p": 2, "O 2p": 1, "the rest": 9}}, "structure": {"cell": {"a": 10.583, "b": 4.367, "c": 4.191}, "sites": [["Ca", "2a", 0, 0.1952, 0], ["B", "4b", 0.1205, 0.673, 0.4934], ["B", "4b", 0.2493, 0.8218, 0.0163], ["O", "2a", 0, 0.7831, 0.6033], ["O", "4b", 0.1336, 0.7229, 0.153], ["O", "4b", 0.1378, 0.3522, 0.5706], ["O", "4b", 0.2251, 0.8629, 0.6572]], "relaxed_in": "r²SCAN", "starting_structure": "a calculated one from the Materials Project"}, "ground_state": {"method": "r²SCAN", "program": "our DFT code", "energy_above_hull_meV_per_atom": 6, "magnetic_order": "none"}, "notes_on_the_results": {"notes": ["The remaining notes are on the crystal's structure and ground state.", "The crystal lies 6 meV per atom above another structure of this formula, one from the Materials Project in space group P2_1/c."]}, "run_times": {"this_property": ["Our DFT code, r²SCAN single point with density of states, 2 runs (24 atoms, 108 k-points, 1,014-point k-mesh for the density of states): 24 to 55 s each on 16 vCPUs (AMD EPYC).", "Of these, the runs added for the analysis of the shells used 15 vCPU-minutes.", "Of these, the runs added for the analysis of the band edges used 6.4 vCPU-minutes."]}}